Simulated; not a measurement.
{"formula": "Mg3In4Ga", "space_group": "C2/m", "property": "Bader charges", "method": {"name": "r²SCAN, with Bader's analysis of the density", "program": "our DFT code", "known_error": "In our tests on over 100 crystals, our DFT code's and VASP's mean charges of an element differed by 0.01 e in the median, and by about 0.3 e at most, in perchlorates, where our DFT code's match a calculation with all the electrons."}, "notes": ["Sites are numbered by element in the order of the structure's list, and are given only where an element's atoms differ by 0.05 e or more.", "A Bader charge is not an oxidation state: in a salt it's usually smaller, and in an alloy it also counts how the atoms share the space.", "Our own script averages the atoms' charges, and gives any maximum of the density on a bond between two like atoms of a non-metal or metalloid to those atoms.", "Electrons between the atoms, as in an electride, count as an atom's unless the density has a maximum there.", "The remaining notes are on the crystal's structure and ground state.", "The crystal's structure is within 0.1 Å of space group Immm."], "structure": {"cell": {"a": 25.014, "b": 4.453, "c": 3.401, "beta": 97.61}, "sites": [["Mg", "2a", 0, 0, 0], ["Mg", "4i", 0.15, 0, 0.6496], ["In", "4i", 0.279, 0, 0.7792], ["In", "4i", 0.4028, 0, 0.9028], ["Ga", "2d", 0, 0.5, 0.5]], "relaxed_in": "r²SCAN", "starting_structure": "a calculated one from the Alexandria database"}, "values": {"mean_charges_e": {"Mg": 1.43, "In": -0.79, "Ga": -1.15}, "charges_of_unlike_sites_e": {"Mg1": 1.49, "Mg2": 1.41, "In1": -0.53, "In2": -1.05}, "mean_basin_volumes_Å3": {"Mg": 8.7, "In": 33.0, "Ga": 29.6}}, "ground_state": {"method": "r²SCAN", "program": "our DFT code", "energy_above_hull_meV_per_atom": 82, "magnetic_order": "none"}, "notes_on_the_results": {"notes": ["The remaining notes are on the crystal's structure and ground state.", "Another structure of this formula, one from Alexandria in space group C2/m, lies 32 meV per atom below the crystal."]}, "run_times": {"this_property": ["Our DFT code, r²SCAN single point with Bader charges (8 atoms, 504 k-points): 14 s on 16 vCPUs (Intel Xeon)."]}}